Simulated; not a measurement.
{"material": "amorphous Si₀.₈Be₀.₂O₁.₈ on Si", "family": "amorphous insulators on silicon, germanium and other cubic channels", "design": {"channel": "Si", "host": "Si", "guest": "Be", "share": 0.2, "nitrogen": 0}, "what": "one cell of amorphous Si₀.₈Be₀.₂O₁.₈", "formula": "Be9O81Si36", "method": "Quenched from the melt with the learned potential PET-MAD, which also gave the vibrations, and relaxed with its cell in r²SCAN (our DFT code). The gap with vibrations is from one snapshot, so its difference from the gap at rest is noisy. A gap is at Γ. It passes over one filled level for every 20 anions, and up to as many empty ones that are spread over fewer than ten atoms. The optical permittivity is from r²SCAN in VASP.", "check_against_measurements": {"summary": "This method failed its check, against internal photoemission from one group on 12 channels and photoemission from seven groups on silicon. Between channels, a change in the insulator's conduction edge over the channel's valence edge was 0.68 eV off (root mean square), where 0.5 was allowed and predicting no change gives 0.70. A change of insulator was 0.69 eV off for electrons, against 0.64, and 0.87 for holes, against 0.92. Without silica, both were about twice as far off as predicting no change. Against internal photoemission, the conduction edges of insulators other than silica lay 0.5 eV too low on silicon, on average, and 0.5 eV too high on germanium. Barriers for holes were 0.7 eV too high on average, and Al₂O₃'s and HfO₂'s on silicon 0.9 to 2.3 eV too high. Nine of the alloy channels weren't compared, SiGe among them. The channel's gap, which the barrier for electrons subtracts, is unchecked, as are the density, the permittivity and the bonds.", "properties": {}}, "caveats": ["By our own rule, a cell is partly crystallised if its cations' strongest Bragg peak is over half a perfect crystal's. Glassy ones have 0.15 to 0.4 of it, and some lie between.", "The hybrid's gaps of these glasses can miss those of real films by about 2 eV either way. Silica's is 9.9 eV against a measured 8.9 (Afanas'ev and Stesmans, 2000)."], "quench_ps": 13.8, "partly_crystallised": false, "density_g_cm3": 2.23, "optical_permittivity_zz": 2.195, "gap_ev": {"r2scan": 5.61, "hse06": 6.703, "dielectric_dependent_pbe0": 9.637, "dielectric_dependent_pbe0_with_vibrations": 9.325}, "cations": {"Be": {"anions_around": 3.333, "median_bond_angstrom": 1.605}, "Si": {"anions_around": 4.0, "median_bond_angstrom": 1.625}}, "largest_force_left_ev_angstrom": 0.053, "structure_from_learned_potential": {"lattice_angstrom": [[12.145, 0.0, 0.0], [0.0, 12.145, 0.0], [0.0, 0.0, 12.145]], "sites_fractional": [["Si", 0.7686, 0.9383, 0.4001], ["O", 0.5786, 0.4163, 0.0335], ["O", 0.4704, 0.2296, 0.6333], ["O", 0.9823, 0.4027, 0.028], ["O", 0.9279, 0.2355, 0.7392], ["Si", 0.2366, 0.9253, 0.2498], ["O", 0.9512, 0.2093, 0.1326], ["Si", 0.1107, 0.6255, 0.3979], ["O", 0.923, 0.3887, 0.2398], ["Si", 0.1301, 0.8839, 0.5976], ["Si", 0.6095, 0.8382, 0.2597], ["O", 0.6387, 0.0902, 0.1814], ["O", 0.722, 0.0628, 0.3832], ["Si", 0.8641, 0.4914, 0.299], ["O", 0.8794, 0.1588, 0.9434], ["Be", 0.9471, 0.0075, 0.6679], ["Si", 0.9259, 0.1022, 0.0581], ["O", 0.2906, 0.343, 0.5944], ["Si", 0.4185, 0.3285, 0.5606], ["Be", 0.4492, 0.9832, 0.3538], ["Si", 0.596, 0.503, 0.5639], ["Si", 0.2529, 0.3148, 0.7192], ["O", 0.0411, 0.6775, 0.0833], ["O", 0.903, 0.9123, 0.4], ["Si", 0.0457, 0.723, 0.9543], ["O", 0.6179, 0.7057, 0.2799], ["O", 0.2892, 0.8023, 0.2482], ["Si", 0.417, 0.381, 0.3296], ["Si", 0.9149, 0.5686, 0.7884], ["O", 0.9491, 0.0184, 0.8005], ["Be", 0.8345, 0.9103, 0.1763], ["O", 0.3054, 0.4508, 0.3511], ["O", 0.4376, 0.6507, 0.3119], ["O", 0.8877, 0.6007, 0.2249], ["O", 0.6795, 0.8857, 0.7014], ["O", 0.965, 0.3959, 0.5902], ["O", 0.4096, 0.3311, 0.2073], ["Si", 0.5163, 0.5307, 0.997], ["Si", 0.9569, 0.1484, 0.8361], ["O", 0.1139, 0.9256, 0.312], ["O", 0.0684, 0.5873, 0.5159], ["O", 0.1012, 0.5204, 0.3149], ["O", 0.5236, 0.8849, 0.3479], ["Si", 0.6286, 0.1302, 0.3092], ["Si", 0.6074, 0.8984, 0.5873], ["O", 0.2896, 0.1673, 0.1785], ["O", 0.1707, 0.4729, 0.9374], ["O", 0.4768, 0.4455, 0.5827], ["O", 0.9721, 0.8287, 0.9338], ["O", 0.1465, 0.9528, 0.8605], ["O", 0.3881, 0.5133, 0.9664], ["O", 0.6153, 0.0345, 0.5928], ["Si", 0.1499, 0.0709, 0.9323], ["Si", 0.6086, 0.1213, 0.8902], ["O", 0.7819, 0.3462, 0.0756], ["O", 0.7105, 0.4, 0.8654], ["O", 0.3261, 0.8432, 0.7715], ["O", 0.125, 0.8062, 0.7078], ["O", 0.5805, 0.5733, 0.8856], ["O", 0.7348, 0.4647, 0.2946], ["O", 0.3113, 0.3181, 0.0098], ["O", 0.9154, 0.8188, 0.1851], ["Si", 0.7162, 0.0188, 0.6857], ["Si", 0.3101, 0.6801, 0.2887], ["Si", 0.6791, 0.5205, 0.8143], ["O", 0.6475, 0.2218, 0.9651], ["Si", 0.0242, 0.857, 0.3797], ["O", 0.2354, 0.6683, 0.4011], ["O", 0.4808, 0.8507, 0.5949], ["Be", 0.5265, 0.6408, 0.2115], ["O", 0.6948, 0.8659, 0.4858], ["O", 0.9147, 0.5905, 0.6554], ["O", 0.3277, 0.0007, 0.3177], ["O", 0.7384, 0.8854, 0.276], ["O", 0.5824, 0.8814, 0.1369], ["O", 0.8324, 0.0292, 0.6253], ["O", 0.4929, 0.1515, 0.833], ["O", 0.9995, 0.6245, 0.8744], ["O", 0.2913, 0.1898, 0.7467], ["Si", 0.4166, 0.1485, 0.7256], ["Si", 0.6826, 0.3471, 0.9866], ["Si", 0.9552, 0.5219, 0.5466], ["Si", 0.2146, 0.4792, 0.2557], ["O", 0.0567, 0.9909, 0.6104], ["O", 0.1981, 0.3724, 0.1811], ["O", 0.2632, 0.5912, 0.199], ["Be", 0.3867, 0.1007, 0.2413], ["Si", 0.1993, 0.834, 0.8162], ["O", 0.7923, 0.5911, 0.8299], ["Be", 0.5462, 0.6612, 0.3886], ["O", 0.2629, 0.9004, 0.5736], ["O", 0.0758, 0.815, 0.4949], ["Be", 0.0515, 0.4493, 0.9407], ["O", 0.1732, 0.7464, 0.9128], ["O", 0.0876, 0.1686, 0.8644], ["O", 0.6672, 0.4106, 0.4932], ["Be", 0.3023, 0.0599, 0.086], ["Si", 0.293, 0.4274, 0.9317], ["O", 0.5232, 0.6157, 0.0957], ["Si", 0.2999, 0.2929, 0.1384], ["O", 0.5325, 0.4478, 0.3286], ["O", 0.5838, 0.6154, 0.4956], ["Si", 0.9942, 0.3475, 0.7108], ["O", 0.849, 0.0149, 0.1157], ["O", 0.4043, 0.0244, 0.6836], ["O", 0.2682, 0.0976, 0.971], ["O", 0.0324, 0.7219, 0.3228], ["Si", 0.966, 0.7009, 0.1911], ["O", 0.6533, 0.5173, 0.6837], ["O", 0.4348, 0.0453, 0.1278], ["O", 0.037, 0.0332, 0.0083], ["Si", 0.6498, 0.3897, 0.3623], ["O", 0.9639, 0.441, 0.805], ["O", 0.3169, 0.3932, 0.8042], ["Si", 0.3693, 0.9015, 0.6559], ["Be", 0.004, 0.9406, 0.8958], ["O", 0.2258, 0.9665, 0.1284], ["O", 0.4259, 0.2955, 0.4312], ["O", 0.6988, 0.0906, 0.7959], ["Si", 0.561, 0.0115, 0.103], ["O", 0.1229, 0.3304, 0.7204], ["O", 0.8911, 0.5176, 0.4293], ["O", 0.5924, 0.0194, 0.9748], ["O", 0.6528, 0.2604, 0.3284], ["O", 0.4981, 0.1015, 0.3349], ["Si", 0.911, 0.3376, 0.115]]}, "structure_after_r2scan": {"lattice_angstrom": [[12.0, 0.227, 0.015], [0.227, 12.425, 0.162], [0.015, 0.162, 11.934]], "sites_fractional": [["Si", 0.7686, 0.9372, 0.4062], ["O", 0.5801, 0.4174, 0.038], ["O", 0.4688, 0.2233, 0.6301], ["O", 0.9824, 0.3894, 0.023], ["O", 0.9215, 0.2482, 0.7481], ["Si", 0.2393, 0.9241, 0.2484], ["O", 0.9582, 0.2051, 0.1409], ["Si", 0.109, 0.6245, 0.3944], ["O", 0.9303, 0.3889, 0.2398], ["Si", 0.1356, 0.8828, 0.5977], ["Si", 0.609, 0.8385, 0.2637], ["O", 0.6386, 0.0891, 0.1833], ["O", 0.7204, 0.0599, 0.3883], ["Si", 0.8639, 0.4895, 0.2952], ["O", 0.8766, 0.1585, 0.9515], ["Be", 0.9515, 0.0144, 0.666], ["Si", 0.9287, 0.1021, 0.0678], ["O", 0.2886, 0.3459, 0.5902], ["Si", 0.4186, 0.3257, 0.5581], ["Be", 0.4487, 0.9814, 0.3595], ["Si", 0.5989, 0.4907, 0.5598], ["Si", 0.2516, 0.3182, 0.7178], ["O", 0.0365, 0.6755, 0.0806], ["O", 0.9044, 0.9105, 0.3998], ["Si", 0.0416, 0.7267, 0.9511], ["O", 0.6181, 0.7075, 0.2757], ["O", 0.293, 0.8021, 0.245], ["Si", 0.4184, 0.3786, 0.323], ["Si", 0.9106, 0.577, 0.7865], ["O", 0.9489, 0.0279, 0.8], ["Be", 0.8307, 0.9121, 0.1812], ["O", 0.3074, 0.4529, 0.3437], ["O", 0.4391, 0.6477, 0.3061], ["O", 0.8838, 0.5992, 0.2214], ["O", 0.6929, 0.8954, 0.7152], ["O", 0.9587, 0.4024, 0.5931], ["O", 0.41, 0.3254, 0.2025], ["Si", 0.5128, 0.5279, 0.9951], ["Si", 0.9529, 0.1533, 0.8399], ["O", 0.1137, 0.9204, 0.3077], ["O", 0.0654, 0.5845, 0.5137], ["O", 0.1, 0.526, 0.3084], ["O", 0.5228, 0.882, 0.3553], ["Si", 0.6261, 0.1283, 0.3118], ["Si", 0.6153, 0.9015, 0.6017], ["O", 0.2847, 0.1703, 0.1795], ["O", 0.1661, 0.4752, 0.934], ["O", 0.4797, 0.436, 0.5823], ["O", 0.9711, 0.8361, 0.9324], ["O", 0.1479, 0.9531, 0.8639], ["O", 0.3833, 0.5079, 0.9692], ["O", 0.6143, 0.0346, 0.5983], ["Si", 0.151, 0.0686, 0.9339], ["Si", 0.6116, 0.1266, 0.8908], ["O", 0.7825, 0.3357, 0.083], ["O", 0.7185, 0.399, 0.8703], ["O", 0.3309, 0.8448, 0.7815], ["O", 0.1295, 0.8089, 0.7122], ["O", 0.5719, 0.5637, 0.8763], ["O", 0.7358, 0.4573, 0.2875], ["O", 0.3086, 0.3153, 0.0043], ["O", 0.9004, 0.8125, 0.1746], ["Si", 0.7214, 0.0256, 0.688], ["Si", 0.3095, 0.6791, 0.283], ["Si", 0.6793, 0.5143, 0.8122], ["O", 0.6416, 0.2265, 0.9647], ["Si", 0.0268, 0.854, 0.3804], ["O", 0.2339, 0.6651, 0.397], ["O", 0.4912, 0.8523, 0.6114], ["Be", 0.5282, 0.647, 0.2031], ["O", 0.6999, 0.866, 0.4974], ["O", 0.9064, 0.5961, 0.6506], ["O", 0.3263, 0.9975, 0.3189], ["O", 0.7357, 0.8854, 0.283], ["O", 0.5825, 0.8859, 0.139], ["O", 0.8353, 0.0353, 0.62], ["O", 0.4915, 0.1475, 0.8337], ["O", 0.9928, 0.6397, 0.8648], ["O", 0.2888, 0.1945, 0.7473], ["Si", 0.4136, 0.1459, 0.7254], ["Si", 0.6838, 0.3444, 0.991], ["Si", 0.9498, 0.5253, 0.5446], ["Si", 0.2151, 0.4849, 0.2473], ["O", 0.0608, 0.9898, 0.607], ["O", 0.1983, 0.3801, 0.1756], ["O", 0.2625, 0.5961, 0.1913], ["Be", 0.3831, 0.1, 0.2438], ["Si", 0.2019, 0.8349, 0.8225], ["O", 0.785, 0.5908, 0.83], ["Be", 0.5473, 0.6549, 0.3839], ["O", 0.2702, 0.8965, 0.5753], ["O", 0.0827, 0.813, 0.4969], ["Be", 0.0487, 0.4427, 0.9364], ["O", 0.1733, 0.7462, 0.9183], ["O", 0.0851, 0.1671, 0.8659], ["O", 0.6706, 0.3993, 0.4884], ["Be", 0.3043, 0.0638, 0.0845], ["Si", 0.2903, 0.4271, 0.9287], ["O", 0.5218, 0.6167, 0.0876], ["Si", 0.2974, 0.2929, 0.1362], ["O", 0.533, 0.4421, 0.3202], ["O", 0.585, 0.6024, 0.4902], ["Si", 0.9896, 0.3547, 0.7163], ["O", 0.8536, 0.0192, 0.1317], ["O", 0.3973, 0.0252, 0.6865], ["O", 0.2708, 0.0983, 0.9662], ["O", 0.0271, 0.7232, 0.3221], ["Si", 0.958, 0.6993, 0.1881], ["O", 0.6602, 0.5039, 0.6792], ["O", 0.4352, 0.0505, 0.1275], ["O", 0.039, 0.0324, 0.0134], ["Si", 0.6516, 0.3822, 0.3556], ["O", 0.9653, 0.4515, 0.8081], ["O", 0.3164, 0.3954, 0.7995], ["Si", 0.3733, 0.9025, 0.664], ["Be", 0.0043, 0.9458, 0.8974], ["O", 0.2302, 0.9708, 0.1259], ["O", 0.4273, 0.2944, 0.4276], ["O", 0.7047, 0.1015, 0.7946], ["Si", 0.5632, 0.0145, 0.1042], ["O", 0.1197, 0.3332, 0.7243], ["O", 0.8858, 0.5203, 0.426], ["O", 0.6029, 0.0238, 0.9761], ["O", 0.6516, 0.2552, 0.3248], ["O", 0.4948, 0.0983, 0.3385], ["Si", 0.9147, 0.331, 0.1185]]}, "run_times": ["r²SCAN and HSE06 on the channel's crystal in our DFT code (8 atoms): 26 s on 16 vCPUs (Intel Xeon).", "melt, quench and vibrations of the glass with PET-MAD, 6 runs (126 atoms): 2,245 to 2,468 s each on 4 vCPUs (AMD EPYC).", "r²SCAN relaxation of the glass in our DFT code, 6 runs (126 atoms): 110 to 371 s each on 16 vCPUs (AMD EPYC).", "levels of the glass in our DFT code, once with HSE06 and twice with dielectric-dependent PBE0, 6 runs (126 atoms): 200 to 376 s each on 16 vCPUs (AMD EPYC, Intel Xeon).", "melt and quench of the insulator on the channel with PET-MAD, 10 runs (230 atoms): 702 to 1,488 s each on 16 vCPUs (AMD EPYC, Intel Xeon).", "r²SCAN relaxation of the stack in our DFT code, 10 runs (230 atoms): 87 to 315 s each on 16 vCPUs (AMD EPYC, Intel Xeon)."]}